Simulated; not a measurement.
{"formula": "Ag2GeTe3", "space_group": "Cc", "property": "relaxed structure and formation energy", "method": {"name": "r²SCAN+rVV10", "program": "dft", "known_error": "On compounds with a large volume per atom in our tests, it missed measured formation enthalpies by 0.06 eV per atom and volumes by 1.7% on average. Its competing phases and elements may have used one too. Put on one zero, their energies agreed within 0.13 meV per atom in nine of ten, but about one magnetic run in fifty ended in another state."}, "notes": ["A learned potential took the relaxation's first steps, and DFT finished it. No distortion of lower symmetry was looked for, except any that an order of spins or orbitals brings, so the crystal may be unstable against one.", "The hull is built from a list of measured and predicted phases of these elements, in the same method. Most of those were relaxed by a learned potential and then loosely by DFT, which in a few left the potential's cell as it was.", "In our tests the cohesive energies of 22 transition metals missed by 0.4 eV per atom on average, and a compound carries its elements' errors in proportion.", "A label such as Ag1 counts that element's sites, in the structure's order.", "The formation energy is relative to fcc Ag, diamond Ge and trigonal Te.", "r²SCAN+rVV10 puts Cu's and Ag's filled d levels too high, so such a compound's gap is typically 0.6 to 1.1 eV too narrow, and can close.", "With spin–orbit coupling a gap in r²SCAN+rVV10 is usually too narrow, so it needn't be nearer the real one than the gap without."], "caution": "Some of these results are doubtful; see the notes after them.", "structure": {"cell": {"a": 7.511, "b": 13.495, "c": 7.538, "beta": 106.66}, "sites": [["Ag", "4a", 0, 0.0948, 0], ["Ag", "4a", 0.048, 0.2653, 0.5526], ["Ge", "4a", 0.0453, 0.4183, 0.0455], ["Te", "4a", 0.4252, 0.2384, 0.6688], ["Te", "4a", 0.4015, 0.4154, 0.1215], ["Te", "4a", 0.3971, 0.073, 0.175]], "relaxed_in": "r²SCAN+rVV10", "before_relaxation": {"source": "a calculated one from the Open Quantum Materials Database", "space_group": "Cc", "cell": {"a": 7.694, "b": 13.652, "c": 7.73, "beta": 107.89}, "sites": [["Ag", "4a", 0, 0.0899, 0], ["Ag", "4a", 0.003, 0.2579, 0.4983], ["Ge", "4a", 0.0296, 0.4186, 0.0252], ["Te", "4a", 0.3854, 0.2379, 0.622], ["Te", "4a", 0.3868, 0.4154, 0.12], ["Te", "4a", 0.3908, 0.0768, 0.1515]]}}, "values": {"formation_energy_eV_per_atom": -0.052, "energy_above_hull_meV_per_atom": 13, "cohesive_energy_eV_per_atom": 3.04, "band_gap_eV": 0.18, "gap_is_direct": false, "least_direct_gap_eV": 0.23, "density_g_per_cm3": 6.09, "volume_Å3_per_atom": 30.5, "magnetic_order": "none", "formation_energy_with_spin_orbit_eV_per_atom": -0.048, "band_gap_with_spin_orbit_eV": 0.0, "states_at_fermi_level_with_spin_orbit_per_eV_per_atom": 0.003, "dimensions_of_bonding": 3, "is_polar": true, "nearest_neighbours_Å": {"Ge–Te": 2.57, "Ag–Te": 2.72}, "neighbours": {"Ag1": "4 Te at 2.72 to 2.91 Å [AgTe₄ tetrahedron, angles 96 to 120°]", "Ag2": "4 Te (2 at 2.74, 1 at 2.77 and 1 at 2.78 Å) [AgTe₄ tetrahedron, angles 99 to 119°]", "Ge": "4 Te (2 at 2.57, 1 at 2.68 and 1 at 2.70 Å) [GeTe₄ tetrahedron, angles 105 to 116°]", "Te1": "1 Ge at 2.57 Å and 3 Ag (1 at 2.72, 1 at 2.74 and 1 at 2.77 Å)", "Te2": "1 Ge at 2.57 Å and 3 Ag (1 at 2.74, 1 at 2.76 and 1 at 2.78 Å)", "Te3": "2 Ge at 2.68 and 2.70 Å and 2 Ag at 2.74 and 2.91 Å"}, "lowest_mixture_of_other_formulas": [{"formula": "Ag8GeTe6", "space_group": "Pna2_1", "share_of_atoms": 0.625, "formation_energy_eV_per_atom": -0.076, "structure_is_by_analogy": true}, {"formula": "GeTe", "space_group": "R-3m", "share_of_atoms": 0.25, "formation_energy_eV_per_atom": -0.069, "structure_is_from": "Alexandria"}, {"formula": "Te", "share_of_atoms": 0.125}], "energy_above_that_mixture_meV_per_atom": 13}, "measured": ["Measured on Ag2GeTe3 (phase not stated): band gap 0.25 eV (existence of the compound disputed).", "Measured on Ag2GeTe3 (phase not stated): band gap 0.25 eV (electrical)."], "notes_on_the_results": {"notes": ["The values with spin–orbit coupling rest on a further run, with no atom moved. All the others leave it out. The states at the Fermi level that it has with the coupling are averaged over about 0.1 eV, and the mesh of k-points doesn't resolve so few.", "With a gap as narrow as this crystal's, r²SCAN+rVV10 can put the wrong valley lowest, as it does in Ge.", "The crystal's relaxation moved far from the starting structure.", "Through its 4 Te, each Ag shares corners with 7 Ag (Ag–Te–Ag 94 to 123°) and 5 Ge. Through its 4 Te, Ge shares corners with 10 Ag and 2 Ge (Ge–Te–Ge 109°).", "Another structure of this formula, one built by analogy with a form of Ag₂GeS₃, in space group Cmc2_1, lies 6 meV per atom above the crystal.", "No moments survive from a start with parallel spins.", "The band gap is indirect, from a point near k = (0.1, 0, −0.01) to Γ. At their nearest, the two edges' k-points lie 0.09 Å⁻¹ apart. The least direct gap lies at a point near k = (0.02, 0, 0). Here k is in the reciprocal axes of the conventional cell.", "With spin–orbit coupling any gap is at most 0.05 eV."]}, "run_times": {"relaxation_and_ground_state": ["The learned potential PET-MAD, first guess at the structure, which DFT may not use (12 atoms): 13 s on 4 vCPUs (AMD EPYC).", "r²SCAN+rVV10 single point, 4 runs (12 atoms): from 15 s (36 k-points, light settings) to 34 s (3×3×3 k-mesh, spin-polarised) on 4 vCPUs (AMD EPYC), summing to 96 s.", "r²SCAN+rVV10 single point, 2 runs (12 atoms): 14 s (5×5×5 k-mesh) and 21 s (160 k-points) on 16 vCPUs (AMD EPYC).", "r²SCAN+rVV10 relaxation (12 atoms, 60 k-points, 7 steps): 23 s on 16 vCPUs (AMD EPYC).", "r²SCAN+rVV10 single point with band energies, 4 runs (12 atoms, 4×4×4 k-mesh): from 11 s (bands at 16 k-points) to 27 s (bands at 95 k-points) on 16 vCPUs (AMD EPYC), summing to 61 s.", "r²SCAN+rVV10+SOC single point with band energies, 2 runs (12 atoms, 36 k-points): 34 s (bands at 11 k-points) and 35 s (with a search for the band edges over many further k-points) on 16 vCPUs (AMD EPYC).", "r²SCAN+rVV10+SOC single point with density of states (12 atoms, 4×4×4 k-mesh, 8×8×8 k-mesh for the density of states): 6.7 min on 16 vCPUs (AMD EPYC).", "Together these used 2.7 vCPU-hours."]}}